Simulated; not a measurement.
{"formula": "Sr2Rh2Sb", "space_group": "C2/c", "property": "relaxed structure and formation energy", "method": {"name": "r²SCAN", "program": "dft", "known_error": "On compounds other than oxides and halides in our tests, it missed measured formation enthalpies by 0.06 eV per atom and volumes by 1.6% on average. Its competing phases and elements may have used any of our builds. Put on one zero, their energies agreed within 0.13 meV per atom in nine of ten, but about one magnetic run in fifty ended in another state."}, "notes": ["A learned potential took the relaxation's first steps, and DFT finished it. No distortion of lower symmetry was looked for, except any that an order of spins or orbitals brings, so the crystal may be unstable against one.", "The values with spin–orbit coupling rest on a further run, with no atom moved. All the others leave it out.", "The hull is built from a list of measured and predicted phases of these elements, in the same method. Most of those were relaxed by a learned potential and then loosely by DFT, which in a few left the potential's cell as it was.", "In our tests the cohesive energies of 22 transition metals missed by 0.4 eV per atom on average, and a compound carries its elements' errors in proportion.", "The states at the Fermi level are averaged over about 0.1 eV.", "The formation energy is relative to fcc Sr (ferromagnetic in r²SCAN, unlike the real metal; the moments lower that metal by about 8 meV per Sr atom), fcc Rh and rhombohedral Sb.", "Our list of phases has no other structure of this formula, so none was compared."], "values": {"formation_energy_eV_per_atom": -0.684, "energy_above_hull_meV_per_atom": 43, "cohesive_energy_eV_per_atom": 4.09, "band_gap_eV": 0.0, "states_at_fermi_level_per_eV_per_atom": 0.2, "unenhanced_sommerfeld_coefficient_mJ_per_K2_per_mol_of_atoms": 0.46, "density_g_per_cm3": 6.88, "volume_Å3_per_atom": 24.28, "magnetic_order": "none", "formation_energy_with_spin_orbit_eV_per_atom": -0.68, "band_gap_with_spin_orbit_eV": 0.0, "states_at_fermi_level_with_spin_orbit_per_eV_per_atom": 0.2, "dimensions_of_bonding": 3, "is_polar": false, "nearest_neighbours_Å": {"Rh–Sb": 2.66, "Sr–Rh": 3.15}, "neighbours": {"Sr": "6 Rh at 3.15 to 3.24 Å, 4 Sb at 3.42 to 3.67 Å and 5 Sr at 3.73 to 3.84 Å", "Rh": "2 Sb at 2.66 and 2.67 Å, 2 Rh at 2.75 and 3.16 Å and 6 Sr at 3.15 to 3.24 Å", "Sb": "4 Rh (2 at 2.66 and 2 at 2.67 Å) and 8 Sr at 3.42 to 3.67 Å [distorted icosahedron]"}, "lowest_mixture_of_other_formulas": [{"formula": "Sr3Rh2Sb2", "space_group": "Pbcm", "share_of_atoms": 0.7, "formation_energy_eV_per_atom": -0.92, "structure_is_from": "Alexandria"}, {"formula": "SrRh2", "space_group": "Fd-3m", "share_of_atoms": 0.3, "formation_energy_eV_per_atom": -0.278, "structure_is_from": "the Materials Project"}], "energy_above_that_mixture_meV_per_atom": 43}, "structure": {"cell": {"a": 10.172, "b": 6.011, "c": 8.126, "beta": 102.25}, "sites": [["Sr", "8f", 0.1475, 0.1366, 0.1459], ["Rh", "8f", 0.1327, 0.3628, 0.5008], ["Sb", "4e", 0, 0.6123, 0.25]], "relaxed_in": "r²SCAN", "before_relaxation": {"source": "a calculated one from the Alexandria database", "space_group": "C2/c", "cell": {"a": 10.27, "b": 6.048, "c": 8.171, "beta": 102.38}, "sites": [["Sr", "8f", 0.1479, 0.1355, 0.1469], ["Rh", "8f", 0.1324, 0.3634, 0.5016], ["Sb", "4e", 0, 0.6124, 0.25]]}}, "notes_on_the_results": {"notes": ["The relaxed crystal is itself among the listed phases, one from Alexandria.", "No lower state came from starting with parallel spins.", "It has no gap, as the valence and conduction bands overlap, by at least 0.25 eV.", "With spin–orbit coupling it has no gap, as the valence and conduction bands overlap by at least 0.26 eV. Without it there is none, as they overlap by at least 0.25 eV. The two overlaps come from different k-points, so a change in them needn't all be the coupling's."]}, "run_times": {"relaxation_and_ground_state": ["The learned potential PET-MAD, first guess at the structure, which DFT may not use (10 atoms): 17 s on 4 vCPUs (Intel Xeon).", "r²SCAN single point, 2 runs (10 atoms): 12 s (144 k-points, light settings) and 19 s (48 k-points, spin-polarised) on 4 vCPUs (AMD EPYC).", "r²SCAN single point, 3 runs (10 atoms): from 8 s (144 k-points, spin-polarised, light settings) to 14 s (384 k-points) on 16 vCPUs (AMD EPYC), summing to 33 s.", "r²SCAN relaxation (10 atoms, 180 k-points, 5 steps): 14 s on 16 vCPUs (AMD EPYC).", "r²SCAN single point with band energies, 2 runs (10 atoms, 192 k-points): 12 s (bands at 53 k-points) and 26 s (bands at 268 k-points) on 16 vCPUs (AMD EPYC).", "r²SCAN single point with band energies (10 atoms, 192 k-points, bands at 11 k-points): 18 s on 4 vCPUs (AMD EPYC).", "r²SCAN single point with density of states (10 atoms, 75 k-points, 600-point k-mesh for the density of states): 14 s on 16 vCPUs (AMD EPYC).", "r²SCAN+SOC single point with density of states (10 atoms, 75 k-points, 600-point k-mesh for the density of states): 2.5 min on 16 vCPUs (AMD EPYC).", "r²SCAN+SOC single point with band energies (10 atoms, 75 k-points, bands at 10 k-points): 13 s on 16 vCPUs (AMD EPYC).", "Together these used 74 vCPU-minutes."]}}